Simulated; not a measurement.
{"formula": "MnFeN2", "space_group": "R3m", "property": "magnetic moments under pressure", "method": {"name": "r²SCAN, from cells of slightly less and more volume with the shape and atoms relaxed, at 0 K", "program": "dft", "known_error": "In our tests of r²SCAN on three strongly magnetic metals, the net moment's fall with pressure was within 12% of the measured one in two of them, but three times too small in YFe₂, and in 29 crystals whose d ln m/d ln V was 1 or more, another meta-GGA found no magnetic order in half, and typically differed by a factor of two in the rest."}, "notes": ["The remaining notes are on the crystal's structure and ground state.", "r²SCAN can give a metal moments that are too large, or that the real one lacks, and can choose the wrong order."], "caution": "The crystal's structure or ground state is in some doubt; see the notes after the results.", "structure": {"cell": {"a": 3.126, "c": 15.316}, "sites": [["Mn", "3a", 0, 0, 0], ["Fe", "3a", 0, 0, 0.4985], ["N", "3a", 0, 0, 0.1238], ["N", "3a", 0, 0, 0.6243]], "relaxed_in": "r²SCAN", "starting_structure": "a guess, made by putting other elements into another crystal's structure, and relaxing or resizing it with learned potentials"}, "values": {"log_moment_slope_with_log_volume": 1.0, "hydrostatic_bulk_modulus_GPa": 157}, "ground_state": {"method": "r²SCAN", "program": "dft", "energy_above_hull_meV_per_atom": 73, "magnetic_order": "antiferromagnetic"}, "notes_on_the_results": {"notes": ["With 2% less and more volume (steps of 0.02 in ln V), and the shape and atoms relaxed, in the same magnetic order, the pressure changes by +3.25 and −3.04 GPa, which is a bulk modulus of 157 GPa. Each 1% of volume changes a by 0.34% and c by 0.33%.", "The integral of the spin density's size, which is 1.73 μB per atom, changes by −2.07% when squeezed and by +1.94% when stretched, so d ln m/d ln V is 1.00.", "The remaining notes are on the crystal's structure and ground state.", "In its magnetic order, a distortion strains the crystal by up to 1.9% and shifts atoms by up to 0.03 Å, which is averaged out in the structure that is given."]}, "run_times": {"this_property": ["r²SCAN relaxation in a fixed cell, 7 runs (8 atoms, 1,008 k-points, spin-polarised): from 18 s (1 step) to 41 s (5 steps) on 16 vCPUs (AMD EPYC), summing to 3.5 min."]}}